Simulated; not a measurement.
{"formula": "CoGa(BO3)2", "space_group": "R-3", "property": "lattice thermal conductivity", "of": {"temperature_K": 300}, "method": {"name": "the phonons' Boltzmann equation with three-phonon, four-phonon and isotope scattering, and wave-like tunnelling between branches, on forces from r²SCAN+U", "program": "The DFT code, phono3py 4.13 and FourPhonon 1.3, with our own scripts for the force constants", "known_error": "In our test of r²SCAN near 300 K on 44 crystals that are bonded in three dimensions, it lay typically 13% above single crystals' measured values and 50% above polycrystals', and one in ten was off by a factor of 2."}, "notes": ["The conductivity is a mean over directions, for the perfect lattice as it is at 0 K, whether or not that survives to this temperature.", "The force constants were fitted to the forces in 142 randomly displaced supercells, with Born charges found by perturbation theory with r²SCAN+U.", "The strongest bonds set the cubic forces' share, which says little of a loosely held atom.", "The carriers' medians are weighted by the heat that each mode carries, and that of the free path needn't be the product of the other two. These medians follow whichever modes still carry the heat, so more scattering can raise them.", "Branches are counted from the lowest at each wavevector.", "The phonons' mesh has 1,089 wavevectors, and a listed mode's share of the heat is that of all its equivalent wavevectors together. The modes nearest Γ also stand for the longer waves that the mesh misses, so their shares, and those of the lowest frequencies, depend on the mesh.", "Tunnelling between branches is in the conductivity, and is left out of the shares of the heat and of the medians.", "The grains' walls are taken to scatter every phonon. The values by axis within one grain include tunnelling.", "The crystal is taken as perfectly ordered, and any mixing of its elements on one kind of site, as in a solid solution, would usually lower the conductivity, and greatly if their masses differ widely.", "Wavevectors q are in the reciprocal axes of the conventional cell.", "The remaining notes are on the crystal's structure and ground state.", "In a compound of low-spin Fe, Co or Ni without moments, the gap in r²SCAN+U can be too wide as well as too narrow."], "values": {"conductivity_W_per_m_K": 29, "conductivity_by_axis_W_per_m_K": {"a": 30, "b": 30, "c": 26}, "isotopically_pure_conductivity_W_per_m_K": 29, "conductivity_in_100_nm_grains_W_per_m_K": 15, "conductivity_by_axis_within_one_100_nm_grain_W_per_m_K": {"a": 16, "b": 16, "c": 13}, "frequency_below_which_heat_is_carried_in_100_nm_grains_cm-1": {"50%": 151, "90%": 344}, "percent_of_heat_by_the_lowest_three_branches_in_100_nm_grains": 71, "lattice_thermal_diffusivity_mm2_per_s": 9.7, "isochoric_heat_capacity_MJ_per_m3_K": 2.95, "heat_carriers": {"median_free_path_nm": 84, "median_speed_km_per_s": 5.0, "median_lifetime_ps": 15, "percent_of_heat_capacity_that_carries_half_the_heat": 1.0}, "frequency_below_which_heat_is_carried_cm-1": {"50%": 121, "90%": 287}, "percent_of_heat_by_frequency_cm-1": {"0 to 50": 8, "50 to 100": 33, "100 to 150": 28, "150 to 200": 14, "200 to 250": 4, "250 to 300": 5, "300 to 350": 4, "over 350": 5}, "percent_of_heat_by_branch": {"1": 26, "2": 29, "3": 29, "4": 2, "5": 2, "6": 3, "7 to 30": 10}, "modes_that_carry_the_most_heat": [{"branch": 3, "at": "q = (1/11, 0, 0)", "equivalent_wavevectors": 6, "frequency_cm-1": 77, "speed_km_per_s": 9.8, "lifetime_ps": 35, "percent_of_heat": 5.7}, {"branch": 2, "at": "q = (1/11, 0, 0)", "equivalent_wavevectors": 6, "frequency_cm-1": 46, "speed_km_per_s": 6.0, "lifetime_ps": 91, "percent_of_heat": 5.5}, {"branch": 3, "at": "q = (0, 0, 1/3)", "equivalent_wavevectors": 2, "frequency_cm-1": 62, "speed_km_per_s": 7.7, "lifetime_ps": 100, "percent_of_heat": 4.0}, {"branch": 2, "at": "q = (1/11, 0, 1/3)", "equivalent_wavevectors": 6, "frequency_cm-1": 56, "speed_km_per_s": 5.0, "lifetime_ps": 80, "percent_of_heat": 3.1}, {"branch": 3, "at": "q = (0, 1/11, 1/3)", "equivalent_wavevectors": 6, "frequency_cm-1": 92, "speed_km_per_s": 8.2, "lifetime_ps": 27, "percent_of_heat": 2.8}, {"branch": 1, "at": "q = (0, 1/11, 1/3)", "equivalent_wavevectors": 6, "frequency_cm-1": 57, "speed_km_per_s": 5.2, "lifetime_ps": 61, "percent_of_heat": 2.5}, {"branch": 3, "at": "q = (1/11, 0, 1/3)", "equivalent_wavevectors": 6, "frequency_cm-1": 100, "speed_km_per_s": 9.1, "lifetime_ps": 17, "percent_of_heat": 2.1}, {"branch": 3, "at": "q = (1/11, 1/11, 0)", "equivalent_wavevectors": 6, "frequency_cm-1": 131, "speed_km_per_s": 9.1, "lifetime_ps": 17, "percent_of_heat": 1.8}], "heat_capacity_weighted_anharmonic_linewidth_percent_of_frequency": 0.82, "cubic_forces_at_classical_thermal_displacements_percent_of_harmonic": 12, "four_phonon_percent_of_heat_carrying_phonons_scattering": 2, "tunnelling_percent_of_conductivity": 1}, "structure": {"cell": {"a": 4.515, "c": 13.955}, "sites": [["Co", "3a", 0, 0, 0], ["Ga", "3b", 0, 0, 0.5], ["B", "6c", 0, 0, 0.2535], ["O", "18f", 0.0064, 0.3076, 0.7482]], "relaxed_in": "r²SCAN+U (U = 2.3 eV on Co)", "starting_structure": "a calculated one from the Alexandria database"}, "ground_state": {"method": "r²SCAN+U", "program": "dft", "energy_above_hull_meV_per_atom": 29, "magnetic_order": "none"}, "notes_on_the_results": {"notes": ["The conductivity would be 2% higher without four-phonon scattering, and 1% higher in the relaxation-time approximation.", "Our own correction for the longest sound waves, which phono3py's mesh samples poorly, gives 13% of the conductivity.", "By the fitted force constants, the lowest optical mode at Γ is 246 cm⁻¹, moving the atoms mostly perpendicular to c, with 62% of its kinetic energy on Ga, 24% on O and 13% on Co; and the lowest mode of the waves that double the cell, at q = (0, 0, 3/2), is 159 cm⁻¹, moving the atoms mostly perpendicular to c, with 46% of its kinetic energy on O, 44% on Co and 10% on B. A mode can be low because its atoms are heavy, so these shares needn't show which atom is held most loosely.", "A separate calculation of its harmonic spectrum, by frozen waves, found no imaginary mode at its own wavevectors.", "The remaining notes are on the crystal's structure and ground state.", "The crystal's relaxation began in space group P-1 with 10 atoms in the primitive cell, and ended within 0.03 Å of the higher symmetry of space group R-3."]}, "run_times": {"this_property": ["Drawing of randomly displaced supercells: 2 s on 4 vCPUs (Intel Xeon).", "r²SCAN+U single point, 144 runs: from 7 s (30 atoms, 18 k-points) to 27 s (50 atoms, 12 k-points) on 4 vCPUs, summing to 35 min.", "r²SCAN+U single point, 2 runs (50 atoms, 16 k-points): 10 to 11 s each on 16 vCPUs.", "r²SCAN+U DFPT permittivity and Born charges with their ground state (10 atoms, 180 k-points, further k-points of its own for the field's response): 26 s on 16 vCPUs (AMD EPYC).", "phono3py and FourPhonon, phonon Boltzmann transport with three-phonon scattering and randomly sampled four-phonon processes, after a fit of force constants to given forces (10 atoms, 1,089 three-phonon q-points): 4.1 min on 16 vCPUs (AMD EPYC).", "Together these used 3.7 vCPU-hours."]}}